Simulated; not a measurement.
{"formula": "Sr5Pd2", "space_group": "C2/c", "property": "Bader charges", "method": {"name": "r²SCAN, with Bader's analysis of the density", "program": "our DFT code", "known_error": "In our tests on over 100 crystals, our DFT code's and VASP's mean charges of an element differed by 0.01 e in the median, and by about 0.3 e at most, in perchlorates, where our DFT code's match a calculation with all the electrons."}, "notes": ["Sites are numbered by element in the order of the structure's list, and are given only where an element's atoms differ by 0.05 e or more.", "A Bader charge is not an oxidation state: in a salt it's usually smaller, and in an alloy it also counts how the atoms share the space.", "Our own script averages the atoms' charges, and gives any maximum of the density on a bond between two like atoms of a non-metal or metalloid to those atoms.", "Electrons between the atoms, as in an electride, count as an atom's unless the density has a maximum there."], "values": {"mean_charges_e": {"Sr": 1.0, "Pd": -2.5}, "charges_of_unlike_sites_e": {"Sr1": 1.16, "Sr2": 0.97, "Sr3": 0.95}, "mean_basin_volumes_Å3": {"Sr": 29.5, "Pd": 56.0}}, "structure": {"cell": {"a": 17.869, "b": 7.211, "c": 8.112, "beta": 96.81}, "sites": [["Sr", "4e", 0, 0.0675, 0.25], ["Sr", "8f", 0.0926, 0.4045, 0.913], ["Sr", "8f", 0.2134, 0.0768, 0.3215], ["Pd", "8f", 0.1118, 0.21, 0.5835]], "relaxed_in": "r²SCAN", "starting_structure": "a calculated one from the Open Quantum Materials Database"}, "ground_state": {"method": "r²SCAN", "program": "our DFT code", "energy_above_hull_meV_per_atom": 2, "magnetic_order": "none"}, "run_times": {"this_property": ["Our DFT code, r²SCAN single point with Bader charges (14 atoms, 192 k-points): 24 s on 16 vCPUs (AMD EPYC)."]}}